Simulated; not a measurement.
{"formula": "Cu2Fe5(PO4)6", "space_group": "P-1", "property": "electric field gradients and quadrupole couplings", "method": {"name": "r²SCAN+U (U = 2.5 eV on Fe)", "program": "dft", "known_error": "In our tests on 74 crystals, none a known magnet or with a U, 83 quadrupole couplings lay typically 10% from the measured ones, but small ones can be far off, and in four salts with nearly degenerate d orbitals Fe's Mössbauer splittings were mostly 1.6 to 3 times too large."}, "notes": ["The gradients are for atoms at rest. Vzz is the tensor's principal value of largest size. A coupling is the size of eQVzz/h, for the isotope's tabulated quadrupole moment Q (Stone, IAEA, INDC(NDS)-0833, 2021). A site's number counts its element's sites in the structure's order.", "The gradients are those of the magnetic state, whose order, uneven filling of the orbitals or slight distortion can give a site a gradient or an asymmetry that the structure's symmetry forbids. Where it makes a site's atoms differ, the largest is given. An NQR line leaves out the hyperfine field of that order, which would split it.", "The remaining notes are on the crystal's structure and ground state.", "r²SCAN+U can choose the wrong magnetic order, or give one to a crystal that really has none."], "caution": "Some of these results are doubtful; see the notes after them.", "structure": {"cell": {"a": 6.272, "b": 7.966, "c": 9.339, "alpha": 105.63, "beta": 107.71, "gamma": 100.96}, "sites": [["Cu", "2i", 0.2561, 0.8056, 0.2671], ["Fe", "1a", 0, 0, 0], ["Fe", "2i", 0.0488, 0.7219, 0.5253], ["Fe", "2i", 0.3851, 0.4522, 0.1182], ["P", "2i", 0.0936, 0.5926, 0.8315], ["P", "2i", 0.2357, 0.1472, 0.7729], ["P", "2i", 0.4004, 0.2284, 0.3727], ["O", "2i", 0.0215, 0.1926, 0.669], ["O", "2i", 0.0679, 0.5501, 0.654], ["O", "2i", 0.1138, 0.7862, 0.9178], ["O", "2i", 0.1229, 0.5357, 0.1629], ["O", "2i", 0.2081, 0.9471, 0.7076], ["O", "2i", 0.2358, 0.1998, 0.946], ["O", "2i", 0.2482, 0.274, 0.4677], ["O", "2i", 0.2798, 0.0371, 0.2393], ["O", "2i", 0.3104, 0.5363, 0.9144], ["O", "2i", 0.3625, 0.759, 0.5062], ["O", "2i", 0.4394, 0.3637, 0.2871], ["O", "2i", 0.4663, 0.2603, 0.7731]], "relaxed_in": "r²SCAN+U (U = 2.5 eV on Fe)", "starting_structure": "a calculated one from the Materials Project"}, "values": {"sites": {"Cu": {"Vzz_1e21_V_per_m2": -17.3, "asymmetry": 0.52, "Vzz_axis": "at 73° to its shortest bond (to O)", "isotope": "63Cu", "quadrupole_coupling_size_MHz": 92.1, "highest_NQR_line_MHz": 48.1}, "Fe1": {"Vzz_1e21_V_per_m2": 14.0, "asymmetry": 0.42}, "Fe2": {"Vzz_1e21_V_per_m2": -6.23, "asymmetry": 0.43}, "Fe3": {"Vzz_1e21_V_per_m2": 4.25, "asymmetry": 0.64}, "P1": {"Vzz_1e21_V_per_m2": -2.59, "asymmetry": 0.23}, "P2": {"Vzz_1e21_V_per_m2": -1.9, "asymmetry": 0.54}, "P3": {"Vzz_1e21_V_per_m2": 0.99, "asymmetry": 0.69}, "O1": {"Vzz_1e21_V_per_m2": -9.19, "asymmetry": 0.95, "isotope": "17O", "quadrupole_coupling_size_MHz": 5.69, "highest_NQR_line_MHz": 1.52}, "O2": {"Vzz_1e21_V_per_m2": 9.24, "asymmetry": 0.8, "isotope": "17O", "quadrupole_coupling_size_MHz": 5.72, "highest_NQR_line_MHz": 1.56}, "O3": {"Vzz_1e21_V_per_m2": 9.83, "asymmetry": 0.08, "isotope": "17O", "quadrupole_coupling_size_MHz": 6.08, "highest_NQR_line_MHz": 1.82}, "O4": {"Vzz_1e21_V_per_m2": 8.98, "asymmetry": 0.9, "isotope": "17O", "quadrupole_coupling_size_MHz": 5.56, "highest_NQR_line_MHz": 1.49}, "O5": {"Vzz_1e21_V_per_m2": 9.93, "asymmetry": 0.25, "isotope": "17O", "quadrupole_coupling_size_MHz": 6.15, "highest_NQR_line_MHz": 1.82}, "O6": {"Vzz_1e21_V_per_m2": 8.96, "asymmetry": 0.74, "isotope": "17O", "quadrupole_coupling_size_MHz": 5.55, "highest_NQR_line_MHz": 1.53}, "O7": {"Vzz_1e21_V_per_m2": 10.1, "asymmetry": 0.04, "isotope": "17O", "quadrupole_coupling_size_MHz": 6.25, "highest_NQR_line_MHz": 1.87}, "O8": {"Vzz_1e21_V_per_m2": -9.35, "asymmetry": 0.9, "isotope": "17O", "quadrupole_coupling_size_MHz": 5.79, "highest_NQR_line_MHz": 1.56}, "O9": {"Vzz_1e21_V_per_m2": 9.77, "asymmetry": 0.75, "isotope": "17O", "quadrupole_coupling_size_MHz": 6.05, "highest_NQR_line_MHz": 1.67}, "O10": {"Vzz_1e21_V_per_m2": 9.2, "asymmetry": 0.6, "isotope": "17O", "quadrupole_coupling_size_MHz": 5.69, "highest_NQR_line_MHz": 1.61}, "O11": {"Vzz_1e21_V_per_m2": 10.2, "asymmetry": 0.09, "isotope": "17O", "quadrupole_coupling_size_MHz": 6.29, "highest_NQR_line_MHz": 1.88}, "O12": {"Vzz_1e21_V_per_m2": 9.47, "asymmetry": 0.9, "isotope": "17O", "quadrupole_coupling_size_MHz": 5.86, "highest_NQR_line_MHz": 1.58}}}, "ground_state": {"method": "r²SCAN+U", "program": "dft", "energy_above_hull_meV_per_atom": 0, "magnetic_order": "antiferromagnetic"}, "notes_on_the_results": {"notes": ["By Löwdin's projections, Cu's d orbitals hold 9.27 electrons, and dxy + dx²−y² − (dxz + dyz)/2 − dz² is −0.64, with z along the axis of Vzz. These counts move charge from anions to cations, so they compare only between sites with like neighbours, and to about 0.03 electron. A positive imbalance makes Vzz more positive, but uneven p orbitals, which aren't counted, often outweigh it.", "Where the asymmetry is near 1, Vzz's sign and axis say little.", "The remaining notes are on the crystal's structure and ground state.", "The electrons with a U may settle in several states, and this is the lowest that a search found in this cell.", "The crystal has moments on Cu, which has no U, and in our tests on such compounds the gap in r²SCAN+U was typically a third of HSE06's."]}, "run_times": {"this_property": ["r²SCAN+U single point with electric field gradients (74 atoms, 48 k-points, spin-polarised): 4.7 min on 16 vCPUs (AMD EPYC).", "r²SCAN+U single point (74 atoms, 48 k-points, spin-polarised): 4.6 min on 16 vCPUs (AMD EPYC).", "Together these used 2.5 vCPU-hours."]}}